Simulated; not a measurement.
{"formula": "C16H18", "space_group": "C2/c", "property": "refractive index and optical absorption", "method": {"name": "r²SCAN+rVV10 by independent particles, moved to HSE06's gap, without excitons, local fields, phonons or spin–orbit coupling", "program": "dft", "known_error": "In our tests on three crystals of molecules or rare-gas atoms the refractive index was 6 to 9% too high, partly because their relaxed cells are denser than the measured ones."}, "notes": ["Local fields, which are strong in a molecule or a molecular ion, would lower the index most along its bonds, and can halve the birefringence.", "The onsets rest on HSE06's gap, which is too narrow in such crystals, and leave out excitons, which lower a real edge and so take back much of that error, or reverse it. In our two tests, that gap lay 0.3 and 0.4 eV above the measured edge of absorption.", "Coordinates of k are in the reciprocal axes of the conventional cell.", "The remaining notes are on the crystal's structure and ground state.", "In a crystal of molecules, the gap in r²SCAN+rVV10 was typically 35 to 45% narrower than by G₀W₀ in our tests."], "structure": {"cell": {"a": 13.07, "b": 6.404, "c": 14.221, "beta": 107.55}, "sites": [["C", "8f", 0.038, 0.1047, 0.1505], ["C", "8f", 0.0389, 0.0496, 0.7211], ["C", "8f", 0.0403, 0.2821, 0.369], ["C", "8f", 0.1108, 0.091, 0.0954], ["C", "8f", 0.1101, 0.2538, 0.0194], ["C", "8f", 0.1131, 0.2131, 0.7364], ["C", "8f", 0.1837, 0.0738, 0.6121], ["C", "8f", 0.1857, 0.2253, 0.6826], ["H", "8f", -0.0014, 0.4323, 0.3542], ["H", "8f", 0.0292, 0.2809, 0.9701], ["H", "8f", 0.0884, 0.2842, 0.4467], ["H", "8f", 0.0943, 0.272, 0.3241], ["H", "8f", 0.1141, 0.3306, 0.7916], ["H", "8f", 0.1394, 0.4038, 0.0544], ["H", "8f", 0.1606, 0.2073, 0.9745], ["H", "8f", 0.2396, 0.082, 0.5692], ["H", "8f", 0.2433, 0.3523, 0.6963]], "relaxed_in": "r²SCAN+rVV10", "starting_structure": "a measured one from the Crystallography Open Database"}, "values": {"refractive_index_at_long_wavelengths": 1.78, "electronic_permittivity": 3.17, "refractive_index_at_589_nm": 1.82, "refractive_index_at_589_nm_by_polarisation": {"at 53° from c": 1.68, "along b": 1.85, "at 36° from a": 1.94}, "birefringence_at_long_wavelengths": 0.234, "birefringence_at_589_nm": 0.265, "abbe_number": 24, "onset_of_direct_absorption_at_1_per_μm_eV": 4.93, "onset_above_band_gap_eV": 0.15, "onset_of_direct_absorption_at_10_per_μm_eV": 4.97, "direct_absorption_at_589_nm_per_μm": 0, "efficiency_of_an_ideal_solar_cell_0.5_μm_thick_by_direct_absorption_percent": 0.0}, "ground_state": {"method": "r²SCAN+rVV10", "program": "dft", "energy_above_hull_meV_per_atom": 96, "magnetic_order": "none"}, "notes_on_the_results": {"notes": ["Every transition is moved up by 0.74 eV, which makes the least direct gap 4.93 eV, as in HSE06. The band gap in HSE06 is 4.78 eV, and without phonons nothing is absorbed between the two.", "The transition across r²SCAN+rVV10's least direct gap, at a point near k = (0.5, 0.5, −0.17), is weak: its Kane energy 2|p|²/m is 0.78 eV, as a mean over polarisations. The first transition at that point whose mean Kane energy is 1 eV or more lies 0.25 eV higher. But absorption is strong just above that gap, so the transition across the least direct gap doesn't describe the edge.", "Some polarisation reaches 1 per μm at 4.93 eV, and at 5.02 eV all of them do, a spread of 0.09 eV. The first polarisation lies at 34° from c and the last at 48° from a, 86° apart.", "Up to 12 eV, the mean ε₂, smoothed by 0.1 eV, has a peak of 6.5 at 5.5 eV.", "The remaining notes are on the crystal's structure and ground state.", "Its volume ends 9% smaller than in the measured structure from which it began. The calculation leaves out thermal and zero-point expansion."]}, "run_times": {"this_property": ["HSE06 single point with band energies (68 atoms, 15 k-points, bands at 6 k-points): 50 s on 16 vCPUs (Intel Xeon).", "r²SCAN+rVV10 single point with independent-particle optics (68 atoms, 36 k-points, 18-point k-mesh for the optics, 231 bands, k·p interpolation between the k-points): 49 s on 16 vCPUs (Intel Xeon).", "r²SCAN+rVV10 single point with independent-particle optics (68 atoms, 36 k-points, 1 k-point for the optics, 97 empty bands): 42 s on 16 vCPUs (Intel Xeon).", "Together these used 38 vCPU-minutes."]}}